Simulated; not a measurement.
{"material": "amorphous SiO₂/largely crystalline HfO₂ with an oxide layer of 75% Ti and 25% Ho", "family": "dipole layers between amorphous silica and largely crystalline hafnia", "design": {"dopant": "Ho", "codopant": "Ti", "share": 75}, "added_cations_1e14_per_cm2": {"Ho": 1.81, "Ti": 5.44}, "method": "Learned potentials made this structure. NEP89 quenched the two films, and PET-MAD relaxed them, and then, with every mass set to 25 u, melted the middle of the stack at 5000 K, held it at 3200 K for 4.5 ps, cooled it to 1400 K in 9 ps and then to 100 K, and relaxed it. r²SCAN in our DFT code at 500 eV (PAW, Γ point, dipole correction) then relaxed it for up to 12 steps, towards 0.12 eV/Å. Atoms tagged 0 stayed where the potentials put them, and those tagged 2 moved as one body. The undoped stacks' and crystalline oxides' values were calculated beforehand in our DFT code, with the same PAW files. A threshold shift is the vacuum step of a blank, which is the same stack with a layer of HfO₂, less this stack's. The learned potential is poor for open 4f shells, so it melted Y in place of Ho, and only the DFT relaxation tells the two apart. There Ho is trivalent, with its 4f electrons held in the core, so their levels are left out of the gap.", "check_against_measurements": "This method missed its check: for six elements, differences between mean shifts were 0.32 V off, where 0.25 was allowed and predicting no change gives 0.44. That supports a large change's direction, and not its size. The other quantities are unchecked. No measured shift was compared for Ho. Measured with Ti alone, in other stacks: about +0.25 V for 1 nm of its oxide (Maeng et al., Applied Physics Letters 96, 082905, 2010).", "limits": "There is no silicon channel, gate metal or fixed charge, and the layer was put at the interface by hand. The potentials have no explicit long-range electrostatics. PET-MAD's energies favour large dipoles more than r²SCAN's do, so it probably exaggerates differences between layers. The slab's free faces can set its gap. The melt's height is fixed by an assumed volume for each oxide, which the added thickness mostly repeats.", "note": "This is one small glass. Its step scatters from glass to glass by 0.6 to 1.2 V, depending on the layer, so only the mean of many is a prediction. A state's shares are as our DFT code divides it among the atoms, and another division would give other shares.", "caution": "Some of these results are doubtful; see the notes after them.", "zero_of_the_shifts": "The blank only adds HfO₂ to HfO₂, which should shift nothing, yet its vacuum step lies 0.26 ± 0.05 V from that of the stack with no layer, for an unknown cause. So the zero of these shifts is unsure by about that much, and those from the blank were mostly more negative than the measured ones. This layer's mean shift is negative from the blank and positive from the stack with no layer, so the calculation doesn't show which way it moves a threshold.", "threshold_shift_of_all_cells_V": {"mean": -0.212, "standard_error": 0.063, "cells": 127, "mean_from_the_stack_with_no_layer": 0.057}, "r2SCAN": {"vacuum_step_hafnia_less_silica_eV": -0.594, "slab_gap_eV": 3.017, "highest_filled_state_shares": {"O": 0.94, "Si": 0.0, "Hf": 0.05, "Ti": 0.0, "Ho": 0.0}, "lowest_empty_state_shares": {"O": 0.2, "Si": 0.0, "Hf": 0.03, "Ti": 0.77, "Ho": 0.0}, "threshold_shift_V": -1.228, "largest_force_left_eV_per_angstrom": 1.031, "dopants": {"Ho": {"effective_coordination_number": 5.94, "oxygen_bond_angstrom": 2.28, "share_of_its_oxygens_on_Si": 0.45, "share_of_its_oxygens_on_Hf": 0.55}, "Ti": {"effective_coordination_number": 4.31, "oxygen_bond_angstrom": 1.868, "share_of_its_oxygens_on_Si": 0.38, "share_of_its_oxygens_on_Hf": 0.54}}, "Si_O_Si_bridges": 41, "oxygens_on_one_Si": 15, "O_O_bonds": 0}, "structure_from_the_learned_potentials": {"cell_angstrom": [10.5, 10.5, 29.0], "elements": "O O Si O O O O O O Si Si Si Si O O Si O Si O O O Si Si O O Si O O Si O O O O Si O Si Si O O Si O O O O O O O O Si O O O Si O O O O Si Si Si Si O Si Si O O O O O Si O O Hf O O Hf O Hf Hf O O O Hf Hf O O Hf O Hf O Hf O O O Hf O Hf O O O O O Hf O O O O O O O O O O O O O O O O Hf O O Hf Hf O O O Hf O O Hf Hf O O O Hf O O Hf Hf O Hf Hf Hf O Ti Ti O O O Ti O O O O Ti Ti O O Ti O O Ho O Ho O O", "tags": "11001001010010001110111011101010100111100110100101100101011000010011101021212121212121112222221211111221222211121111211111121122221122221221212211111111111111111111111", "positions_angstrom": [[3.226, 1.413, 12.61], [4.286, 8.311, 9.952], [0.344, 5.976, 6.238], [9.718, 9.804, 5.427], [3.369, 3.584, 13.849], [4.152, 6.838, 7.925], [7.251, 0.693, 5.311], [8.148, 3.844, 11.294], [0.529, 8.757, 7.545], [9.875, 9.169, 11.586], [0.458, 9.596, 8.917], [3.5, 6.407, 6.498], [1.175, 4.636, 16.684], [6.832, 5.11, 6.788], [0.654, 3.058, 7.97], [5.507, 4.121, 6.656], [6.812, 10.178, 9.811], [3.039, 9.147, 10.683], [7.966, 5.56, 9.257], [6.113, 8.684, 7.931], [1.828, 2.203, 10.337], [5.589, 3.306, 9.677], [7.4, 5.438, 10.829], [4.323, 5.068, 6.041], [3.007, 8.414, 12.113], [6.074, 9.729, 13.914], [5.364, 6.056, 13.536], [5.189, 3.599, 8.164], [0.621, 2.083, 9.259], [5.562, 2.706, 5.784], [6.247, 8.296, 19.421], [8.28, 10.356, 7.514], [8.284, 9.23, 11.897], [6.818, 10.139, 8.197], [4.544, 0.043, 5.395], [3.219, 1.638, 11.01], [2.847, 2.072, 14.062], [5.962, 10.289, 12.408], [9.756, 9.399, 9.96], [5.759, 1.071, 5.948], [3.595, 9.379, 7.545], [6.564, 6.839, 11.3], [6.983, 2.492, 9.508], [9.48, 6.137, 7.168], [4.43, 2.563, 10.497], [8.721, 3.647, 7.518], [3.735, 7.748, 5.536], [1.702, 9.003, 9.807], [0.486, 8.895, 5.911], [9.686, 2.259, 9.95], [8.33, 5.757, 12.32], [1.92, 6.02, 6.716], [4.563, 8.34, 8.349], [7.851, 1.252, 11.563], [1.916, 9.595, 5.466], [5.854, 4.671, 10.556], [0.292, 7.362, 5.342], [7.212, 10.304, 11.357], [10.409, 1.058, 13.527], [8.717, 0.44, 6.043], [3.476, 9.358, 5.917], [0.119, 4.393, 5.759], [10.071, 3.192, 6.754], [8.222, 2.42, 10.54], [9.642, 1.796, 6.041], [0.574, 0.648, 8.541], [3.517, 0.16, 10.465], [5.35, 0.164, 17.784], [6.659, 0.034, 15.245], [8.234, 5.179, 7.655], [0.049, 7.782, 11.983], [5.866, 0.78, 7.544], [6.597, 5.963, 22.162], [8.85, 8.601, 16.568], [4.848, 7.077, 21.871], [4.075, 5.106, 14.916], [6.596, 4.59, 23.634], [4.658, 4.301, 19.526], [1.35, 3.3, 23.262], [6.446, 0.666, 20.022], [3.099, 4.591, 23.633], [3.288, 8.509, 19.505], [8.348, 8.55, 23.258], [2.923, 2.244, 17.351], [1.351, 9.805, 21.676], [8.414, 0.683, 17.511], [4.931, 9.77, 19.652], [1.466, 0.863, 17.928], [3.097, 5.963, 22.16], [3.097, 9.84, 23.634], [10.098, 0.717, 22.158], [10.098, 4.593, 23.635], [3.098, 2.15, 23.689], [6.598, 7.4, 23.687], [1.188, 4.506, 19.669], [1.349, 4.554, 21.679], [10.44, 7.448, 16.679], [10.015, 5.694, 19.982], [5.998, 7.959, 16.846], [7.821, 6.231, 14.927], [0.112, 5.498, 15.879], [8.346, 4.555, 21.68], [8.348, 3.299, 23.262], [0.696, 3.281, 17.461], [10.098, 2.152, 23.686], [3.097, 7.399, 23.685], [4.848, 1.828, 21.872], [10.098, 7.403, 23.686], [6.491, 3.332, 19.761], [4.844, 2.756, 17.936], [1.457, 5.698, 17.935], [8.346, 9.804, 21.674], [2.636, 4.037, 16.254], [10.322, 0.412, 19.871], [5.834, 4.545, 15.806], [2.989, 5.734, 20.021], [8.347, 7.079, 21.871], [2.417, 5.76, 10.809], [1.071, 8.268, 18.169], [8.31, 4.506, 19.537], [6.682, 5.784, 20.013], [7.926, 5.735, 17.761], [1.574, 9.897, 19.44], [6.598, 0.714, 22.162], [1.266, 1.654, 14.184], [2.824, 3.323, 19.193], [10.097, 9.843, 23.628], [1.349, 8.55, 23.258], [4.848, 9.801, 21.677], [1.349, 1.831, 21.872], [10.038, 1.763, 18.407], [6.609, 1.819, 18.423], [4.849, 4.552, 21.677], [6.599, 2.15, 23.688], [6.598, 9.841, 23.633], [4.848, 8.547, 23.261], [10.098, 3.151, 19.832], [8.348, 1.831, 21.871], [3.098, 0.714, 22.163], [1.273, 6.229, 12.243], [1.348, 7.08, 21.87], [3.014, 7.113, 18.091], [10.097, 5.965, 22.163], [4.849, 3.299, 23.26], [2.809, 6.268, 13.522], [7.599, 4.824, 15.971], [8.404, 10.216, 15.969], [0.141, 10.389, 12.392], [0.274, 4.729, 12.99], [9.55, 0.409, 14.769], [6.433, 6.864, 18.398], [8.472, 3.718, 14.789], [3.192, 0.493, 19.999], [8.285, 3.063, 18.006], [4.614, 9.399, 14.518], [7.048, 6.758, 13.323], [9.154, 4.038, 13.116], [3.258, 6.573, 16.055], [9.685, 2.314, 12.85], [5.078, 9.411, 16.44], [7.026, 8.452, 13.908], [4.789, 5.919, 18.248], [2.757, 8.216, 14.575], [3.417, 1.52, 15.507], [4.343, 6.397, 11.5], [3.43, 8.9, 16.874], [0.767, 8.251, 15.21]]}, "structure_after_r2SCAN": {"cell_angstrom": [10.5, 10.5, 29.0], "elements": "O O Si O O O O O O Si Si Si Si O O Si O Si O O O Si Si O O Si O O Si O O O O Si O Si Si O O Si O O O O O O O O Si O O O Si O O O O Si Si Si Si O Si Si O O O O O Si O O Hf O O Hf O Hf Hf O O O Hf Hf O O Hf O Hf O Hf O O O Hf O Hf O O O O O Hf O O O O O O O O O O O O O O O O Hf O O Hf Hf O O O Hf O O Hf Hf O O O Hf O O Hf Hf O Hf Hf Hf O Ti Ti O O O Ti O O O O Ti Ti O O Ti O O Ho O Ho O O", "tags": "11001001010010001110111011101010100111100110100101100101011000010011101021212121212121112222221211111221222211121111211111121122221122221221212211111111111111111111111", "positions_angstrom": [[3.109, 1.663, 12.608], [4.269, 8.416, 9.934], [0.344, 5.976, 6.238], [9.718, 9.804, 5.427], [3.417, 3.874, 13.771], [4.152, 6.838, 7.925], [7.251, 0.693, 5.311], [8.04, 3.987, 11.257], [0.529, 8.757, 7.545], [9.808, 9.363, 11.659], [0.458, 9.596, 8.917], [3.5, 6.407, 6.498], [0.872, 5.224, 16.351], [6.832, 5.11, 6.788], [0.654, 3.058, 7.97], [5.507, 4.121, 6.656], [6.869, 10.206, 9.79], [3.031, 9.28, 10.628], [7.939, 5.646, 9.192], [6.113, 8.684, 7.931], [1.692, 2.283, 10.37], [5.523, 3.383, 9.702], [7.301, 5.6, 10.717], [4.323, 5.068, 6.041], [2.98, 8.572, 12.05], [5.615, 10.038, 13.71], [5.346, 6.054, 13.273], [5.189, 3.599, 8.164], [0.536, 2.094, 9.256], [5.562, 2.706, 5.784], [6.158, 9.243, 19.187], [8.28, 10.356, 7.514], [8.186, 9.278, 11.982], [6.818, 10.139, 8.197], [4.544, 0.043, 5.395], [3.115, 1.784, 11.009], [2.728, 2.436, 14.01], [5.781, 10.501, 12.178], [9.764, 9.464, 10.013], [5.759, 1.071, 5.948], [3.595, 9.379, 7.545], [6.434, 7.014, 11.092], [6.884, 2.509, 9.636], [9.48, 6.137, 7.168], [4.292, 2.74, 10.492], [8.721, 3.647, 7.518], [3.735, 7.748, 5.536], [1.713, 9.01, 9.757], [0.486, 8.895, 5.911], [9.576, 2.318, 9.871], [8.288, 6.031, 12.071], [1.92, 6.02, 6.716], [4.563, 8.34, 8.349], [7.909, 1.278, 11.602], [1.916, 9.595, 5.466], [5.78, 4.803, 10.482], [0.292, 7.362, 5.342], [7.158, 10.393, 11.348], [10.286, 1.451, 13.416], [8.717, 0.44, 6.043], [3.476, 9.358, 5.917], [0.119, 4.393, 5.759], [10.071, 3.192, 6.754], [8.178, 2.507, 10.616], [9.642, 1.796, 6.041], [0.574, 0.648, 8.541], [3.429, 0.314, 10.446], [4.651, 1.301, 17.44], [6.358, 0.436, 14.862], [8.234, 5.179, 7.655], [0.1, 8.068, 12.146], [5.866, 0.78, 7.544], [6.235, 7.001, 21.664], [8.47, 9.355, 16.477], [4.486, 8.114, 21.373], [3.985, 5.514, 14.8], [6.234, 5.628, 23.136], [4.42, 5.318, 19.105], [0.988, 4.337, 22.764], [6.078, 1.632, 19.518], [2.737, 5.628, 23.135], [2.99, 9.498, 18.965], [7.986, 9.587, 22.76], [2.659, 2.836, 17.524], [0.989, 10.842, 21.177], [7.938, 1.616, 17.159], [4.697, 10.608, 19.158], [0.92, 1.546, 17.483], [2.735, 7.001, 21.661], [2.735, 10.878, 23.136], [9.736, 1.754, 21.66], [9.736, 5.63, 23.136], [2.736, 3.187, 23.19], [6.236, 8.437, 23.189], [0.846, 5.381, 19.203], [0.987, 5.592, 21.18], [9.888, 7.903, 16.729], [9.729, 6.676, 19.42], [5.143, 9.218, 16.88], [7.882, 6.767, 14.574], [-0.537, 5.764, 15.89], [7.984, 5.592, 21.181], [7.986, 4.337, 22.763], [0.624, 3.997, 17.429], [9.736, 3.189, 23.188], [2.735, 8.436, 23.186], [4.486, 2.866, 21.373], [9.736, 8.44, 23.188], [6.234, 4.267, 19.329], [4.49, 3.843, 17.558], [1.178, 6.498, 17.387], [7.984, 10.842, 21.176], [2.312, 4.633, 15.909], [9.916, 1.337, 19.492], [5.848, 5.249, 15.722], [2.611, 6.741, 19.5], [7.985, 8.116, 21.372], [2.298, 5.856, 10.73], [0.592, 8.972, 18.007], [7.986, 5.495, 19.07], [6.301, 6.718, 19.535], [7.756, 6.851, 17.405], [1.145, 10.69, 18.986], [6.236, 1.751, 21.663], [1.132, 2.053, 14.095], [2.581, 4.233, 19.039], [9.735, 10.88, 23.129], [0.987, 9.587, 22.76], [4.486, 10.839, 21.179], [0.987, 2.868, 21.373], [9.631, 2.612, 18.026], [6.21, 2.822, 17.952], [4.487, 5.59, 21.178], [6.237, 3.187, 23.189], [6.236, 10.878, 23.135], [4.486, 9.585, 22.762], [9.634, 4.098, 19.407], [7.986, 2.868, 21.372], [2.736, 1.751, 21.664], [1.175, 6.382, 12.168], [0.986, 8.117, 21.371], [2.725, 7.968, 17.628], [9.735, 7.002, 21.664], [4.487, 4.336, 22.762], [2.712, 6.491, 13.375], [7.636, 5.38, 15.74], [8.026, 10.906, 15.766], [0.01, 10.658, 12.399], [0.201, 4.994, 13.091], [9.318, 0.926, 14.625], [6.153, 7.953, 17.97], [8.13, 4.076, 14.517], [2.798, 1.532, 19.306], [7.936, 4.101, 17.454], [4.08, 10.056, 14.18], [6.879, 7.065, 13.074], [9.031, 4.386, 12.982], [3.256, 7.252, 15.714], [9.642, 2.678, 12.623], [4.137, 10.578, 16.049], [6.102, 8.544, 13.739], [4.538, 6.918, 17.879], [2.325, 8.594, 14.279], [3.23, 1.926, 15.496], [4.23, 6.483, 11.404], [2.606, 9.745, 16.327], [0.438, 8.316, 15.235]]}, "notes_on_the_results": {"known_limit": "Where our DFT code holds a lanthanide's 4f shell in the core, it uses pslibrary's PAW files with an added f projector. That projector was set by agreement with VASP, so a repeat in VASP isn't wholly independent. "}, "run_times": ["melt and quench of 2 cells with the learned potential PET-MAD, 64 runs (167 atoms): 1,998 to 6,622 s each on 4 vCPUs (AMD EPYC, Intel Xeon).", "r²SCAN relaxation in our DFT code, 128 runs (167 atoms): 124 to 1,223 s each on 16 vCPUs (AMD EPYC, Intel Xeon).", "HSE06 single point in our DFT code, 4 runs (167 atoms): 518 to 1,206 s each on 16 vCPUs (AMD EPYC, Intel Xeon)."]}